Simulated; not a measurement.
{"formula": "C6H9ClCuN2O4", "space_group": "P-1", "property": "magnetic ground state among collinear orders", "method": {"name": "r²SCAN+rVV10", "program": "dft", "known_error": "On insulators without a U in our tests, it told rightly whether a magnet has a net moment or is an antiferromagnet in 124 of 135, missed measured ordered moments by 0.4 μB on average, and gave an order to 9 of 22 that really have none. Its competing phases and elements may have used one too. Put on one zero, their energies agreed within 0.13 meV per atom in nine of ten, but about one magnetic run in fifty ended in another state."}, "notes": ["The moments are spins alone, and a site's is that within a sphere whose radius is about 0.4 of its atom's shortest bond.", "A label such as N2 counts that element's sites, in the structure's order.", "r²SCAN binds monovalent Cu in oxides too weakly against divalent Cu and the metal, by about 0.1 eV for each Cu atom in our test against measurement. So it makes Cu₂O unstable against CuO and Cu, though the real one is stable. r²SCAN binds monovalent Cu in halides too weakly against divalent Cu and the metal, by 0.3 to 0.5 eV for each Cu atom in our tests against measurement. So it makes the real CuCl, CuBr and CuI unstable, and halides with less Cu too stable.", "Without a U, the gap in r²SCAN+rVV10 of a compound with moments on an open d shell can be several times too narrow."], "caution": "Some of these results are doubtful; see the notes after them.", "values": {"magnetic_order": "antiferromagnetic", "kind_of_order_is_decided_in_this_method": true, "net_moment_μB_per_formula_unit": 0.0, "site_moments_μB": {"N2": [0.06, -0.06], "Cu": [0.66, -0.66], "O1": [0.06, -0.06], "Cl": [0.08, -0.08]}, "list_of_orders": [{"order": "the ground state's order (spins opposed in none of the Cu–Cu pairs at 3.82 Å, all at 5.38 Å, all at 6.25 Å and all at 9.58 Å)", "energy_meV_per_magnetic_atom": -1.4}, {"order": "spins opposed in none of the Cu–Cu pairs at 3.82 Å, all at 5.38 Å, all at 6.25 Å and none at 9.58 Å", "energy_meV_per_magnetic_atom": -1.3}, {"order": "spins opposed in none of the Cu–Cu pairs at 3.82 Å, all at 5.38 Å, none at 6.25 Å and all at 9.58 Å", "energy_meV_per_magnetic_atom": -1.1}, {"order": "spins opposed in none of the Cu–Cu pairs at 3.82 Å, all at 5.38 Å, none at 6.25 Å and none at 9.58 Å", "energy_meV_per_magnetic_atom": -0.8}, {"order": "spins opposed in all of the Cu–Cu pairs at 3.82 Å, none at 5.38 Å, none at 6.25 Å and none at 9.58 Å", "energy_meV_per_magnetic_atom": -0.4}, {"order": "parallel spins", "energy_meV_per_magnetic_atom": 0}]}, "structure": {"cell": {"a": 3.818, "b": 10.968, "c": 11.37, "alpha": 113.76, "beta": 95.94, "gamma": 96.25}, "sites": [["N", "2i", 0.065, 0.0647, 0.2462], ["N", "2i", 0.264, 0.3115, 0.2413], ["H", "2i", 0.0463, 0.1052, 0.7512], ["H", "2i", 0.1044, 0.7687, 0.2526], ["H", "2i", 0.2764, 0.9859, 0.9251], ["H", "2i", 0.2644, 0.616, 0.0804], ["H", "2i", 0.264, 0.1218, 0.5088], ["H", "2i", 0.3117, 0.7946, 0.4888], ["H", "2i", 0.4113, 0.2954, 0.7985], ["H", "2i", 0.3974, 0.6355, 0.5856], ["H", "2i", 0.4482, 0.9699, 0.5928], ["Cu", "2i", 0.3379, 0.4806, 0.2172], ["C", "2i", 0.0206, 0.2161, 0.1462], ["C", "2i", 0.0768, 0.9077, 0.8503], ["C", "2i", 0.1429, 0.7456, 0.9566], ["C", "2i", 0.3065, 0.1601, 0.3418], ["C", "2i", 0.4063, 0.2857, 0.3388], ["C", "2i", 0.4646, 0.1282, 0.4485], ["O", "2i", 0.0259, 0.6235, 0.9401], ["O", "2i", 0.0894, 0.1798, 0.7247], ["O", "2i", 0.376, 0.8254, 0.0451], ["O", "2i", 0.3689, 0.6316, 0.169], ["Cl", "2i", 0.1598, 0.4298, 0.6342]], "relaxed_in": "r²SCAN+rVV10", "starting_structure": "a measured one from the Crystallography Open Database"}, "ground_state": {"method": "r²SCAN+rVV10", "program": "dft", "energy_above_hull_meV_per_atom": 181}, "notes_on_the_results": {"notes": ["By their coarse meshes of k-points, the list's energies can be several meV off.", "Its volume ends 7% smaller than in the measured structure from which it began. The calculation leaves out thermal and zero-point expansion.", "Spins are parallel out to 3.82 Å, and opposed in all of the Cu–Cu pairs at 5.38 Å and in all at 5.53 Å. The spins form alternating (001) layers, 4.5 to 5.8 Å apart.", "This is the lowest state found from 17 collinear starts. The list's distances and energies, per Cu, are from rougher runs with fewer k-points, on the structure relaxed from parallel spins. With the two compared states relaxed and with the full k-points, this state lies 1.4 meV per Cu below parallel spins. The list leaves out further states, from −0.5 up."]}}